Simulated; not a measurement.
{"formula": "Mg2SeS", "space_group": "R-3m", "property": "band gap under pressure", "method": {"name": "r²SCAN, from cells of slightly less and more volume with the shape and atoms relaxed, at 0 K", "program": "dft", "known_error": "In our tests of r²SCAN on nine mostly stiff crystals without moments, the gap's dE/d ln V was on average 1.0 eV from the measured one and its dE/dP 7 meV per GPa, though a soft crystal's error per GPa can be many times that."}, "notes": ["The remaining notes are on the crystal's structure and ground state.", "The gap in r²SCAN is typically 20 to 30% too narrow, by our tests."], "values": {"gap_slope_with_pressure_meV_per_GPa": 22.0, "gap_slope_with_log_volume_eV": -1.6, "least_direct_gap_slope_with_log_volume_eV": -2.93, "hydrostatic_bulk_modulus_GPa": 72.4}, "structure": {"cell": {"a": 3.775, "c": 18.497}, "sites": [["Mg", "6c", 0, 0, 0.2469], ["Se", "3a", 0, 0, 0], ["S", "3b", 0, 0, 0.5]], "relaxed_in": "r²SCAN", "starting_structure": "a calculated one from the Alexandria database"}, "ground_state": {"method": "r²SCAN", "program": "dft", "energy_above_hull_meV_per_atom": 19, "band_gap_eV": 2.66, "magnetic_order": "none"}, "notes_on_the_results": {"notes": ["With 2% less and more volume (steps of 0.02 in ln V), and the shape and atoms relaxed, the pressure changes by +1.51 and −1.39 GPa, which is a bulk modulus of 72.4 GPa. Each 1% of volume changes a by 0.34% and c by 0.33%.", "The r²SCAN gap changes by +31 meV when squeezed and by −33 meV when stretched, so dE/d ln V is −1.60 eV and dE/dP is 22.0 meV per GPa.", "The least direct gap changes by +58 meV when squeezed and by −59 meV when stretched, so its dE/d ln V is −2.93 eV and its dE/dP is 40.4 meV per GPa."]}, "run_times": {"this_property": ["r²SCAN relaxation in a fixed cell, 5 runs (4 atoms, 500 k-points): from 5 s (1 step) to 9 s (2 steps) on 4 vCPUs (AMD EPYC), summing to 36 s.", "r²SCAN single point with band energies, 3 runs (4 atoms, 108 k-points, bands at 35 k-points): 3 to 4 s each on 4 vCPUs (AMD EPYC), summing to 11 s.", "Together these used 3.1 vCPU-minutes."]}}